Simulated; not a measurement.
{"formula": "BaSn3S4", "space_group": "Cmcm", "property": "lattice thermal conductivity", "of": {"temperature_K": 300}, "method": {"name": "harmonic phonons by finite displacements in r²SCAN+rVV10", "program": "Our DFT code for the forces and phonopy 4.13 for the interpolation, with our own scripts for the force constants and sums", "known_error": "In our tests of r²SCAN, 11 of 136 crystals with a measured structure had an imaginary mode, and in 7 crystals whose lowest mode was at 20i to 73i cm⁻¹, VASP's lay within 9 cm⁻¹ of it."}, "notes": ["Wavevectors q are in the reciprocal axes of the conventional cell.", "The values leave out spin–orbit coupling."], "caution": "Some of these results are doubtful; see the notes after them.", "values": {"conductivity_W_per_m_K": null}, "structure": {"cell": {"a": 9.304, "b": 8.167, "c": 11.804}, "sites": [["Ba", "4c", 0, 0.1873, 0.25], ["Sn", "4c", 0, 0.7292, 0.25], ["Sn", "8e", 0.2989, 0, 0], ["S", "8f", 0, 0.2778, 0.5061], ["S", "8g", 0.1969, 0.5101, 0.25]], "relaxed_in": "r²SCAN+rVV10", "starting_structure": "a calculated one from the Open Quantum Materials Database"}, "ground_state": {"method": "r²SCAN+rVV10", "program": "our DFT code", "energy_above_hull_meV_per_atom": 60, "magnetic_order": "none"}, "notes_on_the_results": {"notes": ["No conductivity was calculated, since the Boltzmann equation needs every phonon to be real.", "With so small a gap the electrons are smeared by 0.15 eV, as a metal's are, which can put some of them across it.", "There are imaginary modes at 4 of the 6 wavevectors that were calculated. The lowest calculated mode is 112i cm⁻¹ at the zone-boundary point q = (1, 0, 0). It has 72% of its kinetic energy on S and 24% on Sn, and moves the atoms mostly along c. S moves furthest. So the crystal would distort at 0 K, unless zero-point motion prevents it. Heat can make such a structure stable, which harmonic phonons can't show.", "The remaining notes are on the crystal's structure and ground state.", "Another structure of this formula, one from the Materials Project in space group Pm, lies 17 meV per atom below the crystal.", "In r²SCAN+rVV10, a gap as narrow as this crystal's is often half the real one, or less."]}, "run_times": {"this_property": ["Our DFT code, r²SCAN+rVV10 single point, 67 runs: from 12 s (16 atoms, 128 k-points) to 68 s (32 atoms, 64 k-points) on 16 vCPUs, summing to 46 min.", "phonopy, phonon spectrum and thermal properties from given force constants (16 atoms): 2 s on 4 vCPUs (Intel Xeon).", "phonopy, phonon density of states from given force constants (16 atoms): 2 s on 4 vCPUs (Intel Xeon).", "Together these used 12 vCPU-hours."]}}